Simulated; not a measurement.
{"formula": "Na2Mn2OSe2", "space_group": "I4/mmm", "property": "band gap", "method": {"name": "HSE06, without phonons or spin–orbit coupling", "program": "dft", "known_error": "In our tests on eight chalcogenides of divalent manganese, HSE06 missed the measured gap by 0.3 eV on average, and was about 1 eV too narrow in the one oxide."}, "notes": ["HSE06's band edges were sought on its k-mesh, at points where the ground state's bands lie at or near their edges, and where its own levels pointed to a narrower gap. So a place that symmetry doesn't fix is usually taken from those bands, and is only rough.", "Coordinates of k are in the reciprocal axes of the conventional cell.", "The remaining notes are on the crystal's structure and ground state.", "r²SCAN can choose the wrong magnetic order, or give one to a crystal that really has none."], "values": {"band_gap_eV": 2.42, "gap_type": "indirect", "valence_top_at": "near k = (0.49, 0.21, 0.25)", "conduction_bottom_at": "Γ", "least_direct_gap_eV": 3.13, "least_direct_gap_at": "Γ"}, "structure": {"cell": {"a": 4.169, "c": 14.813}, "sites": [["Na", "4e", 0, 0, 0.1718], ["Mn", "4c", 0, 0.5, 0], ["O", "2a", 0, 0, 0], ["Se", "4e", 0, 0, 0.3723]], "relaxed_in": "r²SCAN", "starting_structure": "a calculated one from the Alexandria database"}, "ground_state": {"method": "r²SCAN", "program": "dft", "energy_above_hull_meV_per_atom": 9, "band_gap_eV": 1.49, "magnetic_order": "antiferromagnetic"}, "run_times": {"this_property": ["HSE06 single point with band energies (7 atoms, 75 k-points, bands at 6 k-points, spin-polarised): 19 s on 16 vCPUs (AMD EPYC)."]}}